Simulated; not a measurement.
{"formula": "Sr3Cu2TaO9", "space_group": "P-3m1", "property": "magnetic ground state among collinear orders", "method": {"name": "r²SCAN", "program": "dft", "known_error": "On oxides and halides that come out as metals without a U in our tests, it told rightly whether a magnet has a net moment or is an antiferromagnet in 25 of 44, and gave moments to 32 of 38 that have no magnetic order. Its competing phases and elements may have used any of our builds. Put on one zero, their energies agreed within 0.13 meV per atom in nine of ten, but about one magnetic run in fifty ended in another state."}, "notes": ["The moments are spins alone, and a site's is that within a sphere whose radius is about 0.4 of its atom's shortest bond.", "The values with spin–orbit coupling rest on a further run, with no atom moved and the spins started along c. All the others leave it out.", "Without a U, r²SCAN can turn an insulating oxide or halide with moments into a metal.", "r²SCAN can give a metal moments that are too large, or that the real one lacks, and can choose the wrong order."], "caution": "Some of these results are doubtful; see the notes after them.", "structure": {"cell": {"a": 5.504, "c": 6.756}, "sites": [["Sr", "1a", 0, 0, 0], ["Sr", "2d", "1/3", "2/3", 0.3143], ["Cu", "2d", "1/3", "2/3", 0.8376], ["Ta", "1b", 0, 0, 0.5], ["O", "3e", 0.5, 0, 0], ["O", "6i", 0.1674, 0.8326, 0.6686]], "relaxed_in": "r²SCAN", "starting_structure": "a calculated one from the Alexandria database"}, "values": {"magnetic_order": "antiferromagnetic", "kind_of_order_is_decided_in_this_method": true, "net_moment_μB_per_formula_unit": 0.0, "site_moments_μB": {"Cu": [0.42, -0.42]}, "with_spin_orbit": {"sizes_of_spin_moments_μB": {"Cu": 0.43}}, "without_it_on_the_same_k_points": {"sizes_of_spin_moments_μB": {"Cu": 0.44}}, "list_of_orders": [{"order": "the ground state's order (spins opposed in all of the Cu–Cu pairs at 3.86 Å and none at 5.56 Å)", "energy_meV_per_magnetic_atom": -5.6}, {"order": "spins opposed in all of the Cu–Cu pairs at 3.86 Å and all at 5.56 Å (0.3 μB on Cu)", "energy_meV_per_magnetic_atom": -1.9}, {"order": "no moments", "energy_meV_per_magnetic_atom": 0}]}, "ground_state": {"method": "r²SCAN", "program": "dft", "energy_above_hull_meV_per_atom": 73}, "notes_on_the_results": {"notes": ["By their coarse meshes of k-points, the list's energies can be several meV off.", "Spins are opposed in all of the Cu–Cu pairs at 3.86 Å and in none at 5.50 Å. The spins form (001) layers 2.2 to 4.6 Å apart, two up and two down. The pairs that O bridges at over 140° are Cu–O–Cu at 3.86 Å (180°), all opposed.", "This is the lowest state found from ten collinear starts. The list's distances and energies, per Cu, are from rougher runs with fewer k-points, on the structure relaxed from parallel spins. With the full k-points, and relaxed only where that promised a gain, this state lies 8.3 meV per Cu below the state without moments. Relaxing this order promised next to no gain, so its structure is the one to which the parallel start relaxed."]}}